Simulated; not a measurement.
{"series": "TaH3(Cp)* (Cp is cyclopentadienyl, C5H5), on the clean faces of conductors", "what_changes": "the face", "about": "These values are gathered from the members' own records, and the series may have further members that aren't given here. A pair of members is compared in the methods that have both. The methods disagree on it if two put it in opposite orders, each by more than any stated margin, and it's otherwise too close to tell if one is within that margin. Signs are counted likewise. A percentage is null where the mean size is within the margin. Agreement between methods doesn't show that they're right.", "quantities": [{"quantity": "the energy of Ta(solid) + 5 CH4(g) → TaH3(Cp)* + 6 H2(g), in eV", "methods_and_checks": ["Plane-wave PAW DFT. rev-vdW-DF2 made the structures and vibrations, from starts that learned potentials proposed, and r²SCAN+rVV10, optB88-vdW and RPBE are single points on those structures. optB88-vdW is close kin to rev-vdW-DF2, so their agreement shows little, and RPBE has no dispersion, so it binds large fragments too weakly. A star marks what is adsorbed. Each fragment is alone in its cell on a clean face, where a film that grows is crowded and rough. Energies are electronic, with no zero-point energy unless they say so. Against 9 binding energies of H, O and small molecules on Ru, Rh and Ir, derived from measurements, the mean absolute error was 0.33 eV (29% of the mean size) in rev-vdW-DF2, 0.49 (43%) in r²SCAN+rVV10, 0.33 (29%) in optB88-vdW and 0.29 (25%) in RPBE. In rev-vdW-DF2, all of them were too strong. RPBE's error is mostly that of NH₃ and two alkanes, which it binds too weakly or not at all. In rev-vdW-DF2, 7 differences between them of over 0.2 eV (0.61 on average) were 25% off, and 100% had the right sign. So rev-vdW-DF2 missed our pass mark (0.2 eV and 25%, with differences under 50% off and 85% right in sign). Trends between faces are barely tested. No measured case had a halogen, a precursor or a large ligand, or was on Mo or a compound. In all 26 whole reactions that were checked against tabulated enthalpies (of metal halides, carbonyls and RuO₄), all four methods put the way from the gaseous precursor to the film too far uphill, by a mean 1.6 to 1.9 eV a molecule (47% to 57% of the mean size). Their spread doesn't show this error, and how it's shared among the steps is unknown."], "members": [{"member": "TaSi₂(10-12)", "note": "It moves an atom of the slab by 1.56 Å, so it doesn't simply lie on the face as that was cut.", "rev-vdW-DF2": 3.2, "r²SCAN+rVV10": 3.56, "optB88-vdW": 3.29, "RPBE": 4.97}, {"member": "ε-TaN(10-11)", "rev-vdW-DF2": 1.64, "r²SCAN+rVV10": 1.97, "optB88-vdW": 1.6, "RPBE": 3.45}], "agreement": {"margin": 0.05, "all methods but RPBE": {"on_each_member's_sign": {"agree": 2, "disagree": 0}, "on_each_pair's_order": {"agree": 1, "disagree": 0}}, "all methods": {"on_each_member's_sign": {"agree": 2, "disagree": 0}, "on_each_pair's_order": {"agree": 1, "disagree": 0}}, "r²SCAN+rVV10 against rev-vdW-DF2": {"on_each_member's_sign": {"agree": 2, "disagree": 0}, "on_each_pair's_order": {"agree": 1, "disagree": 0}, "mean_difference": 0.345, "mean_absolute_difference_as_percent_of_the_mean_size": 14.3, "mean_absolute_difference_in_changes_between_members_as_percent_of_their_mean_size": 1.9}, "optB88-vdW against rev-vdW-DF2": {"on_each_member's_sign": {"agree": 2, "disagree": 0}, "on_each_pair's_order": {"agree": 1, "disagree": 0}, "mean_difference": 0.025, "mean_absolute_difference_as_percent_of_the_mean_size": 2.7, "mean_absolute_difference_in_changes_between_members_as_percent_of_their_mean_size": 8.3}, "RPBE against rev-vdW-DF2": {"on_each_member's_sign": {"agree": 2, "disagree": 0}, "on_each_pair's_order": {"agree": 1, "disagree": 0}, "mean_difference": 1.79, "mean_absolute_difference_as_percent_of_the_mean_size": 74.0, "mean_absolute_difference_in_changes_between_members_as_percent_of_their_mean_size": 2.6}}}]}